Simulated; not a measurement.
{"formula": "YScNpO6", "space_group": "P-31c", "property": "magnetic ground state among collinear orders", "method": {"name": "r²SCAN+U (U = 1 eV on Np)", "program": "dft", "known_error": "Our tests don't give its error for the magnetic order of a compound of Np or Pu, and it can choose the wrong order, or give one to a crystal that really has none."}, "notes": ["The moments are spins alone, and a site's is that within a sphere whose radius is about 0.4 of its atom's shortest bond.", "The values with spin–orbit coupling rest on a further run, with no atom moved and the spins started along c. All the others leave it out. A small change in an actinide's spin doesn't show that the coupling matters little.", "The moments on neptunium are the spins alone, without the orbital moment, which opposes the spin and is usually as large or larger. The real moments on neptunium, and their order, may be quite different, or they may vanish.", "With spin–orbit coupling a gap in r²SCAN+U is usually too narrow, so it needn't be nearer the real one than the gap without."], "caution": "Some of these results are doubtful; see the notes after them.", "structure": {"cell": {"a": 5.49, "c": 9.485}, "sites": [["Y", "2b", 0, 0, 0], ["Sc", "2c", "1/3", "2/3", 0.25], ["Np", "2d", "2/3", "1/3", 0.25], ["O", "12i", 0.0065, 0.3529, 0.6361]], "relaxed_in": "r²SCAN+U (U = 1 eV on Np)", "starting_structure": "a calculated one from the Alexandria database"}, "values": {"magnetic_order": "ferromagnetic", "kind_of_order_is_decided_in_this_method": false, "net_moment_μB_per_formula_unit": 1.0, "magnetisation_T": 0.094, "site_moments_μB": {"Np": 1.05, "O": -0.05}, "with_spin_orbit": {"sizes_of_spin_moments_μB": {"Np": 0.96}, "net_spin_moment_μB_per_formula_unit": 0.94}, "without_it_on_the_same_k_points": {"sizes_of_spin_moments_μB": {"Np": 1.05}, "net_spin_moment_μB_per_formula_unit": 1.0}, "list_of_orders": [{"order": "parallel spins", "energy_meV_per_magnetic_atom": 0}, {"order": "spins opposed in none of the Np–Np pairs at 5.49 Å and half at 5.70 Å", "energy_meV_per_magnetic_atom": 0.1}, {"order": "spins opposed in none of the Np–Np pairs at 5.49 Å and all at 5.70 Å", "energy_meV_per_magnetic_atom": 0.2}, {"order": "spins opposed in 2/3 of the Np–Np pairs at 5.49 Å and 1/3 at 5.70 Å", "energy_meV_per_magnetic_atom": 0.4}]}, "ground_state": {"method": "r²SCAN+U", "program": "dft", "energy_above_hull_meV_per_atom": 36}, "notes_on_the_results": {"notes": ["By their coarse meshes of k-points, the list's energies can be several meV off.", "The lowest orders that were compared lie within 1 meV per magnetic atom of each other, so in this method the crystal would order only below about 10 K, if at all, unless other pairs of spins couple more strongly.", "The magnetic order is undecided, since the lowest states are too close to rank with confidence. One of them has opposed spins and no net moment, and the values are for another.", "This is the lowest state found from seven collinear starts. The list's distances and energies, per Np, are from rougher runs with fewer k-points, on the structure relaxed from parallel spins. The gap depends on the order: in r²SCAN+U and on the same k-points, another state, with opposed spins and no net moment, has a gap that is 0.10 eV wider. The list leaves out further states, from +0.6 up.", "The electrons with a U may settle in several states, and this is the lowest that a search found in this cell."]}}